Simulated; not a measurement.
{"series": "Ti in place of the oxide's cation in the middle of the oxide, for amorphous Al₂O₃ between electrodes, by the electrode", "what_changes": "the electrode", "about": "These values are gathered from the members' own records, and the series may have further members that aren't given here. A pair of members is compared in the methods that have both. The methods disagree on it if two put it in opposite orders, each by more than any stated margin, and it's otherwise too close to tell if one is within that margin. Signs are counted likewise. A percentage is null where the mean size is within the margin. Agreement between methods doesn't show that they're right.", "quantities": [{"quantity": "the formation energy at the electrode's Fermi level, with atoms from their elements, in eV", "methods_and_checks": ["Plane-wave PAW DFT, with waves that fade out about a cutoff of 510 eV and end at 561, a shifted 2×2×1 k-mesh and 0.2 eV of Gaussian smearing, extrapolated to none. The meta-GGA r²SCAN relaxed all the atoms, and so did the screened hybrid HSE06 for a defect that was put over 3.5 Å into the oxide. The other values, with the meta-GGA LAK's and the GGA PBEsol's, are single points on r²SCAN's structures. Each functional's last run had a search for lower electronic states, and a free spin unless a note says otherwise. A hybrid gives the oxide the widest gap of these, and is the least suited to the metal. Against 10 measured barriers for electrons, in stacks with stoichiometric interfaces, HSE06 was 1.34 eV off on average (42% of their size), mostly too low. That failed our check, as it did no better between like cases than predicting no change. Against 8 measured barriers for electrons, in stacks with oxidised interfaces, HSE06 was 0.80 eV off on average (25% of their size), mostly too low. That failed our check, as it did no better between like cases than predicting no change. A defect's shift of the barrier had the measured sign in 9 of 9 cases in HSE06, as a median over sites, though 7 of those medians were under 0.1 eV. No formation energy or size of a shift was checked. The members also differ in their sites' own bonding. Each stack has its own density, of 6 to 11 × 10¹³ defects per cm², and no energy is corrected to a lone defect."], "members": [{"member": "Mo(110) with 6.2 more O per nm², 9.4 Å from the electrode's outer plane at interface 2, in the amorphous Al₂O₃, where Al119 had four O", "note": "Its charge state is 0 in HSE06. ", "HSE06": 0.66, "LAK": 1.12, "r²SCAN": 1.02}, {"member": "TiN(001) with 5.2 more O per nm², 9.4 Å from the electrode's outer plane at interface 1, in the amorphous Al₂O₃, where Al295 had four O", "note": "Its charge state is +1 in HSE06, LAK and r²SCAN. In HSE06 and r²SCAN the bonding also changed over 5 Å from the defect (O239–Al298 and O138–Al253), which is particular to this model, and the bands' shifts include that dipole. By a continuum model that is good to about a factor of two, with a charge of +1 its periodic copies raise the formation energy by roughly 0.1 eV, against a lone defect's between the same electrodes. "}]}]}